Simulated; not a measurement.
{"material": "CuGa₂ on diamond(110)", "family": "contacts to diamond", "design": {"semiconductor": "diamond", "face": "(110)", "contact": "CuGa2", "termination": null}, "name": "CuGa₂ on diamond(110)", "semiconductor": "diamond", "semiconductor_face": "(110)", "contact": "CuGa2", "contact_structure": "relaxed from COD 1524302", "contact_space_group": "P4/mmm", "spin": "none, so any magnetic order is left out", "terminating_element": null, "segregated_element": null, "method": "Periodic cells of alternating semiconductor and contact, each with two interfaces and its own orientation of the contact, which takes the strain. The learned potential PET-MAD chose each cell's endings and arrangement. Our DFT code then relaxed all but the semiconductor's middle in r²SCAN (PAW, 480 eV). A barrier joins r²SCAN's Fermi level to the bulk's HSE06 band edges through the electrostatic potential in that middle, with spin–orbit coupling in the valence edge. It and the interface energy are means of the cell's two interfaces. The interface energy is against the bulk semiconductor and the strained contact, whose strain energy is the learned potential's, at the chemical potentials given, which are in the middle of any range that is left free, and against the pure element for any added atoms. That with no reservoir has each cell at the potentials that favour it least, of those that the two crystals allow. A relaxation has settled once its forces are under 0.12 eV/Å and the next step promises under 0.03 eV, or once they are under 0.35 eV/Å and two steps have gained under 0.03 eV.", "check_against_measurements": {"summary": "This method failed its comparison with measurements on such contacts. Against published hole barriers of 38 contacts on bare or terminated diamond, it was 0.62 eV off (root mean square), and 0.31 eV too high on average. The difference between two contacts or terminations was 0.66 eV off, which ties with the 0.67 eV of predicting none. Compounds and interface energies are unchecked. That comparison came before terminated faces were made to keep their order, and a rerun of most of those cases was no better. The calculated gap is 5.30 eV, against a measured 5.47 (as quoted by Baumann and Nemanich, Journal of Applied Physics 83, 2072, 1998). So these values are this method's, and aren't known to be a real contact's.", "properties": {}}, "notes": ["every interface is clean and at 0 K; the search lets the outer 3 to 4 Å of each crystal mix, which for a reactive metal can take up most or all of the contact, as that may be only 11 Å thick", "the search is short and can miss the lowest arrangement, and the barriers have no image lowering or band bending", "the k-mesh is shifted to leave out the zone's centre, so states at a band's very edge aren't sampled; a negative barrier means that the Fermi level lies in the band, and its size is rough", "VASP supplied the band edges' small steps from the k-mesh to the true extrema, and the spin–orbit shift"], "electron_barrier_eV": 4.22, "hole_barrier_eV": 1.07, "hse06_band_gap_eV": 5.3, "interface_energy_J_per_m2": 3.64, "interface_energy_with_no_reservoir_J_per_m2": 3.71, "values_are": "means over the cells", "cells_without_a_result": 0, "barrier_standard_error_eV": 0.1, "barrier_standard_error_is": "from the 0.14 eV by which such a contact's cells usually scatter", "chemical_potentials_against_the_elements_eV": {"C": 0.0, "Cu": -0.12, "Ga": -0.06}, "cells": [{"contact_face": "(001)", "contact_strains_percent": [-0.0, -5.7], "area_angstrom2": 44.8, "formula": "C120Cu12Ga32", "electron_barrier_eV": 4.23, "hole_barrier_eV": 1.07, "interface_energy_J_per_m2": 3.42, "k_mesh": [4, 4, 1], "largest_force_eV_per_angstrom": 0.316, "relaxation_settled": true, "thickest_mixed_layer_angstrom": 0.0, "contact_atoms": 44, "contact_atoms_over_3.6_angstrom_from_the_semiconductors": 36, "structure_from_the_learned_potential": {"lattice_angstrom": [[-5.035, 3.561, 0.0], [-2.518, -7.121, 0.0], [0.695, -4.1, 30.663]], "species": ["Ga", "Ga", "Ga", "Ga", "Ga", "Ga", "Ga", "Ga", "Ga", "Ga", "C", "C", "C", "C", "C", "C", "C", "C", "C", "C", "C", "C", "C", "C", "C", "C", "C", "C", "C", "C", "C", "C", "C", "C", "C", "C", "C", "C", "C", "C", "C", "C", "C", "C", "C", "C", "C", "C", "C", "C", "C", "C", "C", "C", "C", "C", "C", "C", "C", "C", "C", "C", "C", "C", "C", "C", "C", "C", "C", "C", "C", "C", "C", "C", "C", "C", "C", "C", "C", "C", "C", "C", "C", "C", "C", "C", "C", "C", "C", "C", "C", "C", "C", "C", "C", "C", "C", "C", "C", "C", "C", "C", "C", "C", "C", "C", "C", "C", "C", "C", "C", "C", "C", "C", "C", "C", "C", "C", "C", "C", "C", "C", "C", "C", "C", "C", "C", "C", "C", "C", "Ga", "Ga", "Ga", "Ga", "Ga", "Ga", "Ga", "Ga", "Ga", "Ga", "Cu", "Cu", "Cu", "Cu", "Cu", "Cu", "Ga", "Ga", "Ga", "Ga", "Ga", "Ga", "Ga", "Ga", "Ga", "Ga", "Ga", "Ga", "Cu", "Cu", "Cu", "Cu", "Cu", "Cu"], "cartesian_positions_angstrom": [[-4.77, 0.383, -10.71], [-6.009, -3.13, -10.698], [-3.483, -1.964, -10.646], [-0.981, -0.794, -10.627], [-2.268, -4.351, -10.631], [-4.757, -5.515, -10.623], [-1.619, 0.378, -8.367], [-2.737, -2.978, -8.335], [-4.833, 0.562, -8.285], [-6.136, -3.265, -8.274], [-3.799, -5.305, -6.948], [-5.078, -4.486, -6.944], [-2.527, -4.48, -6.937], [-5.018, -0.933, -6.938], [-6.292, -1.749, -6.937], [-3.741, -1.742, -6.938], [-2.488, -0.892, -6.926], [-1.246, -1.76, -6.913], [-5.038, 2.662, -6.904], [-3.811, 1.787, -6.903], [-3.77, -2.67, -5.69], [-5.041, -3.556, -5.687], [-1.254, -2.692, -5.671], [-2.524, -3.565, -5.674], [-2.527, -7.097, -5.666], [-1.265, 0.907, -5.668], [-6.296, -2.659, -5.666], [-2.506, 0.012, -5.666], [-3.78, 0.869, -5.661], [-5.028, -0.014, -5.661], [-3.772, -1.783, -4.412], [-1.26, -1.781, -4.408], [-3.777, 1.778, -4.407], [-3.782, -5.336, -4.406], [-6.295, -1.778, -4.401], [-5.038, -4.446, -4.41], [-5.033, -0.898, -4.406], [-5.037, 2.673, -4.404], [-2.515, -0.887, -4.408], [-2.521, -4.451, -4.408], [-2.518, 0.0, -3.147], [-3.777, -2.67, -3.147], [-5.036, -3.561, -3.147], [-3.777, 0.89, -3.147], [0.0, 0.0, -3.147], [-1.259, -2.67, -3.147], [-2.518, -3.561, -3.147], [-1.259, 0.89, -3.147], [-5.036, 0.0, -3.147], [-6.294, -2.67, -3.147], [-3.777, -5.341, -1.888], [-2.518, -0.89, -1.888], [-3.777, -1.78, -1.888], [-5.036, -4.451, -1.888], [-6.294, -1.78, -1.888], [-5.036, 2.67, -1.888], [-1.259, -1.78, -1.888], [-2.518, -4.451, -1.888], [-3.777, 1.78, -1.888], [-5.036, -0.89, -1.888], [-2.518, -3.561, -0.629], [-1.259, 0.89, -0.629], [-2.518, 0.0, -0.629], [-3.777, -2.67, -0.629], [-5.036, 0.0, -0.629], [-6.294, -2.67, -0.629], [0.0, 0.0, -0.629], [-1.259, -2.67, -0.629], [-5.036, -3.561, -0.629], [-3.777, 0.89, -0.629], [-1.259, -1.78, 0.629], [-2.518, -4.451, 0.629], [-3.777, -5.341, 0.629], [-2.518, -0.89, 0.629], [-3.777, 1.78, 0.629], [-5.036, -0.89, 0.629], [-6.294, -1.78, 0.629], [-5.036, 2.67, 0.629], [-3.777, -1.78, 0.629], [-5.036, -4.451, 0.629], [0.0, 0.0, 1.888], [-1.259, -2.67, 1.888], [-2.518, -3.561, 1.888], [-1.259, 0.89, 1.888], [-5.036, -3.561, 1.888], [-3.777, 0.89, 1.888], [-5.036, 0.0, 1.888], [-6.294, -2.67, 1.888], [-2.518, 0.0, 1.888], [-3.777, -2.67, 1.888], [-6.294, -1.78, 3.147], [-5.036, 2.67, 3.147], [-1.259, -1.78, 3.147], [-2.518, -4.451, 3.147], [-3.777, -1.78, 3.147], [-5.036, -4.451, 3.147], [-3.777, 1.78, 3.147], [-5.036, -0.89, 3.147], [-3.777, -5.341, 3.147], [-2.518, -0.89, 3.147], [-2.526, -3.561, 4.406], [-3.777, -2.66, 4.413], [-5.028, -3.562, 4.404], [-5.038, 0.006, 4.405], [-2.516, 0.0, 4.405], [-1.257, 0.883, 4.409], [-1.265, -2.668, 4.407], [-3.777, 0.889, 4.4], [-6.289, -2.67, 4.407], [-7.551, -3.56, 4.409], [-3.773, -5.358, 5.667], [-2.533, -4.464, 5.662], [-6.293, -1.758, 5.658], [-3.785, -1.755, 5.679], [-5.046, -0.873, 5.661], [-3.768, 1.768, 5.67], [-5.022, -4.468, 5.671], [-2.515, -0.881, 5.675], [-1.265, -1.774, 5.684], [-5.024, 2.667, 5.681], [-5.034, -3.544, 6.903], [-6.26, -2.672, 6.9], [-3.792, -2.682, 6.924], [-2.554, -3.553, 6.92], [-2.502, 0.03, 6.939], [-7.514, -3.517, 6.932], [-3.774, 0.856, 6.943], [-1.298, -2.7, 6.937], [-1.237, 0.862, 6.948], [-5.055, 0.047, 6.935], [-3.93, 2.379, 8.27], [-5.235, -1.45, 8.282], [-2.29, -1.468, 8.34], [-3.408, -4.824, 8.37], [-2.808, -6.073, 10.634], [-2.784, -0.112, 10.636], [-4.074, -3.677, 10.629], [-1.572, -2.503, 10.654], [-4.084, 2.229, 10.7], [-5.323, -1.295, 10.706], [-4.691, 0.467, 12.406], [-3.423, -1.9, 12.383], [-2.199, -4.282, 12.381], [-5.956, -3.096, 12.375], [-4.68, -5.449, 12.385], [-0.936, -0.728, 12.392], [-4.063, 2.254, 14.084], [-2.804, -0.118, 14.074], [-1.548, -2.508, 14.089], [-5.327, -1.318, 14.074], [-4.067, -3.676, 14.087], [-2.807, -6.061, 14.068], [-4.07, 2.227, 16.588], [-2.81, -0.146, 16.578], [-1.55, -2.511, 16.595], [-5.323, -1.335, 16.579], [-4.062, -3.693, 16.59], [-2.807, -6.064, 16.574], [-4.715, 0.442, 18.276], [-3.438, -1.912, 18.294], [-2.163, -4.286, 18.285], [-5.973, -3.108, 18.276], [-4.705, -5.477, 18.25], [-0.908, -0.72, 18.271]]}, "structure_relaxed_in_r2scan": {"lattice_angstrom": [[-5.035, 3.561, 0.0], [-2.518, -7.121, 0.0], [0.686, -4.139, 30.688]], "species": ["Ga", "Ga", "Ga", "Ga", "Ga", "Ga", "Ga", "Ga", "Ga", "Ga", "C", "C", "C", "C", "C", "C", "C", "C", "C", "C", "C", "C", "C", "C", "C", "C", "C", "C", "C", "C", "C", "C", "C", "C", "C", "C", "C", "C", "C", "C", "C", "C", "C", "C", "C", "C", "C", "C", "C", "C", "C", "C", "C", "C", "C", "C", "C", "C", "C", "C", "C", "C", "C", "C", "C", "C", "C", "C", "C", "C", "C", "C", "C", "C", "C", "C", "C", "C", "C", "C", "C", "C", "C", "C", "C", "C", "C", "C", "C", "C", "C", "C", "C", "C", "C", "C", "C", "C", "C", "C", "C", "C", "C", "C", "C", "C", "C", "C", "C", "C", "C", "C", "C", "C", "C", "C", "C", "C", "C", "C", "C", "C", "C", "C", "C", "C", "C", "C", "C", "C", "Ga", "Ga", "Ga", "Ga", "Ga", "Ga", "Ga", "Ga", "Ga", "Ga", "Cu", "Cu", "Cu", "Cu", "Cu", "Cu", "Ga", "Ga", "Ga", "Ga", "Ga", "Ga", "Ga", "Ga", "Ga", "Ga", "Ga", "Ga", "Cu", "Cu", "Cu", "Cu", "Cu", "Cu"], "cartesian_positions_angstrom": [[-4.728, 0.439, -10.7], [-6.007, -3.114, -10.709], [-3.47, -1.929, -10.651], [-1.008, -0.76, -10.641], [-2.271, -4.323, -10.636], [-4.723, -5.473, -10.646], [-1.584, 0.355, -8.342], [-2.81, -2.996, -8.339], [-4.841, 0.579, -8.278], [-6.102, -3.254, -8.276], [-3.801, -5.297, -6.934], [-5.076, -4.486, -6.923], [-2.531, -4.477, -6.934], [-5.015, -0.922, -6.937], [-6.293, -1.737, -6.927], [-3.74, -1.736, -6.932], [-2.48, -0.9, -6.91], [-1.242, -1.758, -6.892], [-5.033, 2.655, -6.877], [-3.809, 1.793, -6.893], [-3.772, -2.68, -5.69], [-5.049, -3.547, -5.679], [-1.25, -2.698, -5.668], [-2.52, -3.558, -5.67], [-2.523, -7.091, -5.662], [-1.261, 0.9, -5.667], [-6.298, -2.661, -5.667], [-2.511, 0.016, -5.664], [-3.774, 0.87, -5.663], [-5.028, -0.007, -5.66], [-3.776, -1.785, -4.414], [-1.256, -1.782, -4.413], [-3.776, 1.78, -4.411], [-3.778, -5.331, -4.407], [-6.294, -1.778, -4.402], [-5.035, -4.448, -4.413], [-5.033, -0.898, -4.404], [-5.032, 2.669, -4.409], [-2.513, -0.895, -4.41], [-2.514, -4.451, -4.408], [-2.518, 0.0, -3.147], [-3.777, -2.67, -3.147], [-5.036, -3.561, -3.147], [-3.777, 0.89, -3.147], [0.0, 0.0, -3.147], [-1.259, -2.67, -3.147], [-2.518, -3.561, -3.147], [-1.259, 0.89, -3.147], [-5.036, 0.0, -3.147], [-6.294, -2.67, -3.147], [-3.777, -5.341, -1.888], [-2.518, -0.89, -1.888], [-3.777, -1.78, -1.888], [-5.036, -4.451, -1.888], [-6.294, -1.78, -1.888], [-5.036, 2.67, -1.888], [-1.259, -1.78, -1.888], [-2.518, -4.451, -1.888], [-3.777, 1.78, -1.888], [-5.036, -0.89, -1.888], [-2.518, -3.561, -0.629], [-1.259, 0.89, -0.629], [-2.518, 0.0, -0.629], [-3.777, -2.67, -0.629], [-5.036, 0.0, -0.629], [-6.294, -2.67, -0.629], [0.0, 0.0, -0.629], [-1.259, -2.67, -0.629], [-5.036, -3.561, -0.629], [-3.777, 0.89, -0.629], [-1.259, -1.78, 0.629], [-2.518, -4.451, 0.629], [-3.777, -5.341, 0.629], [-2.518, -0.89, 0.629], [-3.777, 1.78, 0.629], [-5.036, -0.89, 0.629], [-6.294, -1.78, 0.629], [-5.036, 2.67, 0.629], [-3.777, -1.78, 0.629], [-5.036, -4.451, 0.629], [0.0, 0.0, 1.888], [-1.259, -2.67, 1.888], [-2.518, -3.561, 1.888], [-1.259, 0.89, 1.888], [-5.036, -3.561, 1.888], [-3.777, 0.89, 1.888], [-5.036, 0.0, 1.888], [-6.294, -2.67, 1.888], [-2.518, 0.0, 1.888], [-3.777, -2.67, 1.888], [-6.294, -1.78, 3.147], [-5.036, 2.67, 3.147], [-1.259, -1.78, 3.147], [-2.518, -4.451, 3.147], [-3.777, -1.78, 3.147], [-5.036, -4.451, 3.147], [-3.777, 1.78, 3.147], [-5.036, -0.89, 3.147], [-3.777, -5.341, 3.147], [-2.518, -0.89, 3.147], [-2.522, -3.551, 4.411], [-3.78, -2.669, 4.414], [-5.036, -3.562, 4.413], [-5.038, 0.014, 4.403], [-2.517, -0.001, 4.41], [-1.257, 0.882, 4.407], [-1.261, -2.664, 4.415], [-3.772, 0.886, 4.404], [-6.292, -2.674, 4.408], [-7.552, -3.562, 4.409], [-3.772, -5.344, 5.665], [-2.52, -4.465, 5.66], [-6.29, -1.752, 5.651], [-3.779, -1.752, 5.668], [-5.034, -0.879, 5.66], [-3.775, 1.774, 5.662], [-5.034, -4.483, 5.665], [-2.516, -0.889, 5.674], [-1.266, -1.766, 5.687], [-5.021, 2.663, 5.679], [-5.036, -3.533, 6.867], [-6.258, -2.671, 6.885], [-3.785, -2.692, 6.889], [-2.546, -3.546, 6.901], [-2.506, 0.038, 6.931], [-7.506, -3.513, 6.919], [-3.779, 0.854, 6.919], [-1.292, -2.709, 6.926], [-1.23, 0.85, 6.93], [-5.055, 0.041, 6.932], [-3.962, 2.372, 8.272], [-5.217, -1.465, 8.275], [-2.215, -1.446, 8.336], [-3.439, -4.802, 8.342], [-2.844, -6.091, 10.652], [-2.777, -0.12, 10.637], [-4.043, -3.685, 10.641], [-1.579, -2.515, 10.655], [-4.081, 2.232, 10.708], [-5.358, -1.323, 10.702], [-4.702, 0.458, 12.423], [-3.435, -1.896, 12.4], [-2.185, -4.305, 12.416], [-5.958, -3.101, 12.422], [-4.69, -5.445, 12.414], [-0.924, -0.762, 12.418], [-4.057, 2.242, 14.108], [-2.796, -0.124, 14.087], [-1.56, -2.521, 14.115], [-5.316, -1.318, 14.099], [-4.061, -3.68, 14.1], [-2.825, -6.086, 14.095], [-4.082, 2.226, 16.6], [-2.821, -0.14, 16.579], [-1.537, -2.495, 16.593], [-5.336, -1.34, 16.587], [-4.08, -3.701, 16.588], [-2.801, -6.06, 16.573], [-4.708, 0.426, 18.273], [-3.439, -1.919, 18.265], [-2.176, -4.275, 18.274], [-5.962, -3.124, 18.287], [-4.694, -5.478, 18.264], [-0.921, -0.698, 18.271]]}}, {"contact_face": "(101)", "contact_strains_percent": [2.0, -2.4], "area_angstrom2": 53.8, "formula": "C144Cu12Ga31", "electron_barrier_eV": 4.22, "hole_barrier_eV": 1.08, "interface_energy_J_per_m2": 3.86, "rough_electron_barriers_at_the_semiconductors_upper_and_lower_faces_from_the_field_in_its_middle_eV": [4.15, 4.28], "k_mesh": [4, 4, 1], "largest_force_eV_per_angstrom": 0.342, "relaxation_settled": true, "thickest_mixed_layer_angstrom": 0.0, "contact_atoms": 43, "contact_atoms_over_3.6_angstrom_from_the_semiconductors": 26, "structure_from_the_learned_potential": {"lattice_angstrom": [[0.0, 7.121, 0.0], [-7.553, -3.561, 0.0], [1.92, 1.401, 28.189]], "species": ["Cu", "Ga", "Ga", "Cu", "Ga", "Cu", "Ga", "Ga", "Ga", "Ga", "Ga", "Ga", "C", "C", "C", "C", "C", "C", "C", "C", "C", "C", "C", "C", "C", "C", "C", "C", "C", "C", "C", "C", "C", "C", "C", "C", "C", "C", "C", "C", "C", "C", "C", "C", "C", "C", "C", "C", "C", "C", "C", "C", "C", "C", "C", "C", "C", "C", "C", "C", "C", "C", "C", "C", "C", "C", "C", "C", "C", "C", "C", "C", "C", "C", "C", "C", "C", "C", "C", "C", "C", "C", "C", "C", "C", "C", "C", "C", "C", "C", "C", "C", "C", "C", "C", "C", "C", "C", "C", "C", "C", "C", "C", "C", "C", "C", "C", "C", "C", "C", "C", "C", "C", "C", "C", "C", "C", "C", "C", "C", "C", "C", "C", "C", "C", "C", "C", "C", "C", "C", "C", "C", "C", "C", "C", "C", "C", "C", "C", "C", "C", "C", "C", "C", "C", "C", "C", "C", "C", "C", "C", "C", "C", "C", "C", "C", "Ga", "Ga", "Ga", "Ga", "Ga", "Ga", "Cu", "Ga", "Cu", "Ga", "Ga", "Cu", "Ga", "Ga", "Ga", "Ga", "Cu", "Cu", "Cu", "Ga", "Ga", "Ga", "Ga", "Ga", "Ga", "Cu", "Cu", "Cu", "Ga", "Ga", "Ga"], "cartesian_positions_angstrom": [[-5.732, 3.92, -10.765], [-3.615, 5.358, -10.654], [-0.347, 6.154, -10.597], [-2.601, 0.463, -10.416], [-0.102, 1.791, -10.421], [-1.294, 3.91, -10.359], [-3.718, 2.627, -10.227], [-5.809, 3.943, -8.386], [-4.01, 0.348, -8.372], [-7.426, 0.564, -8.353], [-1.256, 0.322, -8.31], [-2.646, 4.118, -8.286], [-6.26, -1.746, -6.959], [-4.988, -0.916, -6.958], [-5.079, 2.634, -6.948], [-7.537, -0.921, -6.938], [-3.801, 1.816, -6.937], [-6.346, 1.797, -6.946], [-1.256, 1.813, -6.932], [-2.526, 2.637, -6.921], [-0.035, 6.217, -6.906], [-3.73, 5.363, -6.915], [-1.265, 5.353, -6.883], [-2.494, -0.9, -6.885], [-5.014, 0.008, -5.691], [-6.297, 0.875, -5.686], [-6.287, -2.665, -5.685], [-5.048, 3.558, -5.683], [-7.549, -0.009, -5.67], [-0.013, 0.028, -5.674], [-3.775, 0.906, -5.671], [-3.771, 4.436, -5.67], [-1.265, 0.911, -5.658], [-2.514, 0.017, -5.656], [-1.259, 4.429, -5.657], [-2.517, 3.547, -5.659], [-5.039, -0.889, -4.418], [-6.298, 1.778, -4.41], [-6.292, -1.78, -4.414], [-3.781, -1.777, -4.404], [-5.043, 2.668, -4.412], [0.003, 6.236, -4.411], [-7.549, -0.892, -4.405], [-2.517, -0.893, -4.4], [-1.254, 5.341, -4.41], [-1.256, 1.788, -4.397], [-2.518, 2.667, -4.398], [-3.782, 1.787, -4.403], [0.0, 0.0, -3.147], [-1.259, 4.451, -3.147], [0.0, 3.561, -3.147], [-1.259, 0.89, -3.147], [-5.036, 3.561, -3.147], [-6.294, 0.89, -3.147], [-5.036, 0.0, -3.147], [-6.294, -2.67, -3.147], [-2.518, 3.561, -3.147], [-3.777, 0.89, -3.147], [-2.518, 0.0, -3.147], [-3.777, 4.451, -3.147], [-6.294, -1.78, -1.888], [0.0, 6.231, -1.888], [-6.294, 1.78, -1.888], [0.0, 2.67, -1.888], [-3.777, -1.78, -1.888], [-5.036, 2.67, -1.888], [-3.777, 1.78, -1.888], [-5.036, -0.89, -1.888], [-1.259, 5.341, -1.888], [-2.518, 2.67, -1.888], [-1.259, 1.78, -1.888], [-2.518, -0.89, -1.888], [-5.036, 0.0, -0.629], [-6.294, -2.67, -0.629], [-5.036, 3.561, -0.629], [-6.294, 0.89, -0.629], [-2.518, 0.0, -0.629], [-3.777, 4.451, -0.629], [-2.518, 3.561, -0.629], [-3.777, 0.89, -0.629], [0.0, 0.0, -0.629], [-1.259, 4.451, -0.629], [0.0, 3.561, -0.629], [-1.259, 0.89, -0.629], [-3.777, 1.78, 0.629], [-5.036, -0.89, 0.629], [-3.777, -1.78, 0.629], [-5.036, 2.67, 0.629], [-1.259, 1.78, 0.629], [-2.518, -0.89, 0.629], [-1.259, 5.341, 0.629], [-2.518, 2.67, 0.629], [-6.294, -1.78, 0.629], [-7.553, 2.67, 0.629], [-6.294, 1.78, 0.629], [-7.553, -0.89, 0.629], [-2.518, 3.561, 1.888], [-3.777, 0.89, 1.888], [-2.518, 0.0, 1.888], [-3.777, 4.451, 1.888], [0.0, 3.561, 1.888], [-1.259, 0.89, 1.888], [0.0, 0.0, 1.888], [-1.259, 4.451, 1.888], [-5.036, 0.0, 1.888], [-6.294, -2.67, 1.888], [-5.036, 3.561, 1.888], [-6.294, 0.89, 1.888], [-1.259, 5.341, 3.147], [-2.518, 2.67, 3.147], [-1.259, 1.78, 3.147], [-2.518, -0.89, 3.147], [-6.294, 1.78, 3.147], [-7.553, -0.89, 3.147], [-6.294, -1.78, 3.147], [-7.553, 2.67, 3.147], [-3.777, 1.78, 3.147], [-5.036, -0.89, 3.147], [-3.777, -1.78, 3.147], [-5.036, 2.67, 3.147], [-2.516, 3.567, 4.403], [-3.776, 4.444, 4.402], [-1.265, 0.893, 4.405], [-5.042, 3.57, 4.4], [-5.038, 0.0, 4.404], [-6.295, 0.893, 4.408], [-1.255, 4.45, 4.405], [-3.781, 0.895, 4.409], [-6.304, -2.669, 4.409], [-7.549, 0.003, 4.411], [-0.006, 0.003, 4.41], [-2.525, 0.003, 4.408], [-1.273, 1.805, 5.662], [-5.03, -0.923, 5.654], [-2.52, 2.692, 5.671], [-3.781, 5.315, 5.67], [-2.531, -0.917, 5.667], [-3.777, 1.809, 5.667], [-5.046, 2.686, 5.659], [-7.551, -0.888, 5.678], [-0.012, 6.233, 5.685], [-6.31, -1.789, 5.687], [-1.257, 5.334, 5.675], [-6.293, 1.794, 5.675], [-1.313, 0.878, 6.884], [-5.008, -0.0, 6.877], [-2.535, 0.022, 6.887], [-3.78, 0.858, 6.886], [-6.249, 0.85, 6.902], [-0.061, 0.04, 6.941], [-5.063, 3.588, 6.933], [-6.338, -2.704, 6.963], [-1.233, 4.434, 6.95], [-2.502, 3.598, 6.954], [-7.514, 0.035, 6.953], [-3.789, 4.415, 6.951], [-5.14, 2.066, 8.26], [-1.061, 5.95, 8.346], [-2.206, 2.131, 8.362], [-4.122, -1.254, 8.356], [-6.939, -1.336, 8.439], [-3.028, 0.128, 10.302], [-0.849, 1.708, 10.429], [-6.422, 1.359, 10.361], [-5.396, -0.845, 10.457], [-3.948, 2.859, 10.523], [-1.75, 4.101, 10.684], [-0.825, 6.306, 10.773], [-6.231, 4.034, 10.873], [-4.768, 0.575, 12.491], [-7.285, -0.632, 12.377], [-2.328, 1.74, 12.543], [-5.198, -1.885, 12.953], [-0.206, 0.469, 12.923], [-2.676, -0.773, 12.772], [-5.629, 2.748, 13.398], [-0.565, 5.117, 13.321], [-3.108, 3.963, 13.379], [-4.313, -0.601, 15.07], [-6.853, -1.829, 14.97], [-1.79, 0.553, 14.93], [-4.708, 4.059, 15.394], [-7.252, 2.837, 15.514], [-2.199, 5.219, 15.436], [-5.078, 1.637, 15.96], [-0.118, 3.894, 15.803], [-2.668, 2.69, 15.883]]}, "structure_relaxed_in_r2scan": {"lattice_angstrom": [[0.0, 7.121, 0.0], [-7.553, -3.561, 0.0], [2.055, 1.167, 28.021]], "species": ["Cu", "Ga", "Ga", "Cu", "Ga", "Cu", "Ga", "Ga", "Ga", "Ga", "Ga", "Ga", "C", "C", "C", "C", "C", "C", "C", "C", "C", "C", "C", "C", "C", "C", "C", "C", "C", "C", "C", "C", "C", "C", "C", "C", "C", "C", "C", "C", "C", "C", "C", "C", "C", "C", "C", "C", "C", "C", "C", "C", "C", "C", "C", "C", "C", "C", "C", "C", "C", "C", "C", "C", "C", "C", "C", "C", "C", "C", "C", "C", "C", "C", "C", "C", "C", "C", "C", "C", "C", "C", "C", "C", "C", "C", "C", "C", "C", "C", "C", "C", "C", "C", "C", "C", "C", "C", "C", "C", "C", "C", "C", "C", "C", "C", "C", "C", "C", "C", "C", "C", "C", "C", "C", "C", "C", "C", "C", "C", "C", "C", "C", "C", "C", "C", "C", "C", "C", "C", "C", "C", "C", "C", "C", "C", "C", "C", "C", "C", "C", "C", "C", "C", "C", "C", "C", "C", "C", "C", "C", "C", "C", "C", "C", "C", "Ga", "Ga", "Ga", "Ga", "Ga", "Ga", "Cu", "Ga", "Cu", "Ga", "Ga", "Cu", "Ga", "Ga", "Ga", "Ga", "Cu", "Cu", "Cu", "Ga", "Ga", "Ga", "Ga", "Ga", "Ga", "Cu", "Cu", "Cu", "Ga", "Ga", "Ga"], "cartesian_positions_angstrom": [[-5.703, 3.973, -10.75], [-3.594, 5.347, -10.429], [-0.226, 6.155, -10.387], [-2.566, 0.432, -10.475], [0.038, 1.922, -10.158], [-1.276, 3.948, -10.303], [-3.716, 2.605, -10.109], [-5.663, 3.996, -8.363], [-3.981, 0.312, -8.36], [-7.347, 0.586, -8.33], [-1.201, 0.318, -8.29], [-2.61, 4.147, -8.248], [-6.254, -1.739, -6.946], [-4.98, -0.922, -6.942], [-5.076, 2.63, -6.944], [-7.532, -0.923, -6.936], [-3.8, 1.817, -6.936], [-6.35, 1.81, -6.935], [-1.254, 1.824, -6.933], [-2.529, 2.641, -6.926], [-0.042, 6.22, -6.889], [-3.733, 5.346, -6.899], [-1.271, 5.356, -6.859], [-2.504, -0.898, -6.859], [-5.027, 0.008, -5.687], [-6.307, 0.877, -5.687], [-6.29, -2.662, -5.678], [-5.045, 3.557, -5.679], [-7.549, -0.017, -5.661], [-0.008, 0.025, -5.665], [-3.782, 0.903, -5.672], [-3.769, 4.428, -5.664], [-1.256, 0.912, -5.658], [-2.516, 0.031, -5.652], [-1.259, 4.423, -5.648], [-2.519, 3.542, -5.646], [-5.031, -0.893, -4.41], [-6.294, 1.781, -4.416], [-6.289, -1.774, -4.407], [-3.776, -1.782, -4.41], [-5.04, 2.667, -4.408], [0.005, 6.232, -4.409], [-7.55, -0.899, -4.399], [-2.519, -0.891, -4.401], [-1.256, 5.348, -4.396], [-1.261, 1.79, -4.396], [-2.524, 2.662, -4.395], [-3.783, 1.785, -4.404], [0.0, 0.0, -3.147], [-1.259, 4.451, -3.147], [0.0, 3.561, -3.147], [-1.259, 0.89, -3.147], [-5.036, 3.561, -3.147], [-6.294, 0.89, -3.147], [-5.036, 0.0, -3.147], [-6.294, -2.67, -3.147], [-2.518, 3.561, -3.147], [-3.777, 0.89, -3.147], [-2.518, 0.0, -3.147], [-3.777, 4.451, -3.147], [-6.294, -1.78, -1.888], [0.0, 6.231, -1.888], [-6.294, 1.78, -1.888], [0.0, 2.67, -1.888], [-3.777, -1.78, -1.888], [-5.036, 2.67, -1.888], [-3.777, 1.78, -1.888], [-5.036, -0.89, -1.888], [-1.259, 5.341, -1.888], [-2.518, 2.67, -1.888], [-1.259, 1.78, -1.888], [-2.518, -0.89, -1.888], [-5.036, 0.0, -0.629], [-6.294, -2.67, -0.629], [-5.036, 3.561, -0.629], [-6.294, 0.89, -0.629], [-2.518, 0.0, -0.629], [-3.777, 4.451, -0.629], [-2.518, 3.561, -0.629], [-3.777, 0.89, -0.629], [0.0, 0.0, -0.629], [-1.259, 4.451, -0.629], [0.0, 3.561, -0.629], [-1.259, 0.89, -0.629], [-3.777, 1.78, 0.629], [-5.036, -0.89, 0.629], [-3.777, -1.78, 0.629], [-5.036, 2.67, 0.629], [-1.259, 1.78, 0.629], [-2.518, -0.89, 0.629], [-1.259, 5.341, 0.629], [-2.518, 2.67, 0.629], [-6.294, -1.78, 0.629], [-7.553, 2.67, 0.629], [-6.294, 1.78, 0.629], [-7.553, -0.89, 0.629], [-2.518, 3.561, 1.888], [-3.777, 0.89, 1.888], [-2.518, 0.0, 1.888], [-3.777, 4.451, 1.888], [0.0, 3.561, 1.888], [-1.259, 0.89, 1.888], [0.0, 0.0, 1.888], [-1.259, 4.451, 1.888], [-5.036, 0.0, 1.888], [-6.294, -2.67, 1.888], [-5.036, 3.561, 1.888], [-6.294, 0.89, 1.888], [-1.259, 5.341, 3.147], [-2.518, 2.67, 3.147], [-1.259, 1.78, 3.147], [-2.518, -0.89, 3.147], [-6.294, 1.78, 3.147], [-7.553, -0.89, 3.147], [-6.294, -1.78, 3.147], [-7.553, 2.67, 3.147], [-3.777, 1.78, 3.147], [-5.036, -0.89, 3.147], [-3.777, -1.78, 3.147], [-5.036, 2.67, 3.147], [-2.514, 3.568, 4.404], [-3.776, 4.445, 4.398], [-1.267, 0.888, 4.408], [-5.04, 3.57, 4.4], [-5.042, -0.003, 4.408], [-6.3, 0.88, 4.407], [-1.258, 4.455, 4.406], [-3.783, 0.89, 4.403], [-6.302, -2.678, 4.403], [-7.557, -0.002, 4.41], [-0.006, 0.006, 4.407], [-2.525, 0.004, 4.405], [-1.272, 1.788, 5.671], [-5.03, -0.935, 5.65], [-2.514, 2.684, 5.662], [-3.769, 5.323, 5.662], [-2.53, -0.903, 5.663], [-3.781, 1.814, 5.652], [-5.038, 2.693, 5.664], [-7.549, -0.919, 5.665], [-0.014, 6.235, 5.676], [-6.296, -1.798, 5.677], [-1.259, 5.345, 5.672], [-6.293, 1.818, 5.689], [-1.309, 0.866, 6.912], [-5.03, 0.025, 6.864], [-2.565, 0.032, 6.888], [-3.806, 0.882, 6.85], [-6.273, 0.794, 6.809], [-0.046, 0.027, 6.934], [-5.033, 3.594, 6.933], [-6.324, -2.719, 6.954], [-1.225, 4.436, 6.916], [-2.485, 3.596, 6.932], [-7.512, 0.028, 6.921], [-3.763, 4.422, 6.931], [-4.684, 2.178, 8.336], [-0.755, 5.832, 8.347], [-1.911, 2.208, 8.35], [-3.798, -1.198, 8.29], [-6.677, -1.306, 8.4], [-2.938, 0.277, 10.279], [-0.818, 1.606, 10.44], [-6.185, 1.385, 10.103], [-5.277, -0.843, 10.4], [-3.835, 4.228, 10.567], [-1.419, 3.926, 10.36], [-0.746, 6.184, 10.787], [-6.281, 3.97, 10.791], [-4.715, 0.519, 12.456], [-7.203, -0.683, 12.342], [-2.278, 1.683, 12.559], [-5.086, -1.98, 12.799], [-0.154, 0.405, 12.892], [-2.577, -0.856, 12.763], [-5.598, 2.678, 13.367], [-0.463, 5.037, 13.292], [-3.04, 3.877, 13.316], [-4.196, -0.764, 14.947], [-6.718, -1.939, 14.881], [-1.708, 0.45, 14.919], [-4.633, 3.902, 15.346], [-7.186, 2.787, 15.546], [-2.04, 5.123, 15.338], [-5.014, 1.455, 15.78], [0.015, 3.774, 15.756], [-2.591, 2.63, 15.734]]}}], "notes_on_the_results": {"notes": ["the search could add or remove atoms at the chemical potentials given, as if from a reservoir, and the interface energy includes what that gained; had the two crystals been their only source, with pure elements left over, the same cells would give 3.71 J/m², or less if those elements reacted in turn"]}, "run_times": ["structure search with the learned potential PET-MAD, 2 runs (164 to 187 atoms): 1,090 to 1,172 s each on 16 vCPUs (AMD EPYC).", "r²SCAN relaxation in our DFT code, 2 runs (164 to 187 atoms): 102 to 651 s each on 16 vCPUs (AMD EPYC, Intel Xeon).", "r²SCAN single point in our DFT code (164 atoms): 505 s on 16 vCPUs (Intel Xeon).", "r²SCAN single point in our DFT code (187 atoms): 88 s on 16 vCPUs (AMD EPYC)."]}